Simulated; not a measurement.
{"layers_of": "Cp", "formula": "C5H5", "series": "Only the coverage changes.", "abbreviations": {"Cp": "cyclopentadienyl, C5H5"}, "face": "HfSi(210)", "about": "Part of a network of reactions for the thermal atomic layer deposition of HfSi on itself. The slab was cut from the crystal at rev-vdW-DF2's lattice (a = 6.878, b = 3.778, c = 5.234 Å), and is 6.0 Å thick, with its lowest 42% of atoms held and Si outermost. In rev-vdW-DF2 it had the lowest surface energy of 39 endings of 9 low-index faces that aren't polar, each in its smallest cell, at chemical potentials midway between those of the film's equilibria with its two neighbouring solids. In rev-vdW-DF2's tests of this slab with Cl, CO and an adatom, a finer k-mesh than the energies' moved an energy of adsorption by up to 0.004 eV (0.2%), a wider cell (where the site was the same) by 0.009 eV (0.5%), and more held layers by 0.07 eV (4.1%), where the percentages are of those energies' mean size.", "method": "Plane-wave PAW DFT in our DFT code. rev-vdW-DF2 made the structures and vibrations, from starts that learned potentials proposed, and r²SCAN+rVV10, optB88-vdW and RPBE are single points on those structures. optB88-vdW is close kin to rev-vdW-DF2, so their agreement shows little. RPBE has no dispersion, so it binds large fragments too weakly, to the slab and to each other. A star marks what is adsorbed. Energies are electronic, with no zero-point energy unless they say so. PET-MAD ran with D3 dispersion. The slab is Hf24Si24, with its lowest 20 atoms held, in a cell of 1.07 nm² by 22.5 Å, with a dipole correction. Its k-mesh is 2×2 shifted for structures and 3×3 for energies, which are extrapolated from a Gaussian smearing of 0.2 eV. Each energy had a search for lower electronic states. rev-vdW-DF2's also tested for a magnet, and the other methods have spin only where it found one. Each layer is the lowest that was found with every copy whole and touching the slab, and with no atom of the slab over about 1.8 Å from its site. It has to repeat with the cell, so an order that doesn't fit is missed. Copies may not come within bonding distance, of about 1.25 single bonds, except by metal, Si or B atoms, or as bare P. Nothing here tests a layer against breaking up, or against a compound of the film. The cell holds only a few copies, and some counts can't pack evenly in it. So where the binding jumps, and by how much, depends on the cell as well as on the ligand. ", "known_errors": ["Against 9 binding energies of H, O and small molecules on Ru, Rh and Ir, derived from measurements, the mean absolute error was 0.33 eV (29% of the mean size) in rev-vdW-DF2, 0.49 (43%) in r²SCAN+rVV10, 0.33 (29%) in optB88-vdW and 0.29 (25%) in RPBE. In rev-vdW-DF2, all of them were too strong. RPBE's error is mostly that of NH₃ and two alkanes, which it binds too weakly or not at all. In rev-vdW-DF2, 7 differences between them of over 0.2 eV (0.61 on average) were 25% off, and 100% had the right sign. So rev-vdW-DF2 missed our pass mark (0.2 eV and 25%, with differences under 50% off and 85% right in sign). Trends between faces are barely tested. No measured case had a halogen, a precursor or a large ligand, or was on Mo or a compound.", "Against the 7 densest layers seen in vacuum on Ru and Rh, the mean absolute error was 0.10 of a layer (17% of the mean size) in rev-vdW-DF2, 0.14 (23%) in r²SCAN+rVV10, 0.10 (17%) in optB88-vdW and 0.08 (14%) in RPBE. Ours end where one more molecule binds by under 30 kT, partly at assumed temperatures, and Cl's and Br's were 56% and 31% too dense in rev-vdW-DF2, though slow sticking may limit the measured ones. Against 2 measured falls of binding with coverage on Ru, the mean absolute error was 0.18 eV (41% of the mean size) in rev-vdW-DF2, 0.15 (34%) in r²SCAN+rVV10, 0.18 (40%) in optB88-vdW and 0.07 (16%) in RPBE. So rev-vdW-DF2 met our pass mark (20% in the layers, and 0.2 eV and 50% in the falls). No measured case was of a large ligand, or on Mo or a compound.", "For 42 random fragments and faces, a search twice as long from another seed differed by 0.010 eV a copy on average over 216 counts (4% of their mean change with coverage), and 0.24 at worst, where no atom of the slab had moved by over 0.8 Å. Where one had, it was 0.037 eV a copy on average over 69 counts (11% of their mean change with coverage), and 0.23 at worst.", "In 54 random cases with no spin in the narrower cells, VASP's r²SCAN+rVV10 gave the changes in a copy's mean energy with coverage within 0.011 eV of this program's on average (2.4% of their mean size), and 0.05 eV at worst."], "search": "At each count the learned potential PET-MAD began 64 to 96 relaxations, of ordered and random arrangements and of changes to the lowest. Another learned potential also ranked the lowest, with short anneals. DFT relaxed up to 4 of each count, and a lower one may exist.", "reaction": "5 CH4(g) → (Cp)* + 7.5 H2(g)", "how_to_read": "A further copy's energy is the mean for those added since the row before. Structures have z from the clean slab's highest atom, and leave out H. Distances between copies leave out H.", "clean_face_in_rev-vdW-DF2": {"sides_Å": [[11.48, 0.0], [-4.77, 9.32]], "repeats_of_its_smallest_cell": 2, "work_function_eV": 4.4, "highest_atoms_Å": "Si 4.94 3.32 -0.71; Si 2.56 7.98 -0.71; Si -0.15 2.08 -0.71; Si -2.54 6.73 -0.71; Hf 2.24 3.33 -0.88; Hf -0.15 7.99 -0.88; Hf 7.37 4.53 -0.87; Hf 4.98 9.19 -0.87; Hf 4.35 5.90 -0.44; Hf 6.74 1.24 -0.44; Hf -0.80 4.75 -0.43; Hf 1.59 0.09 -0.43; Si 1.60 5.85 -0.01; Si 3.99 1.19 -0.01; Si 6.65 7.20 0.00; Si 9.04 2.55 0.00"}, "layers": [{"copies": 1, "per_nm²": 0.9, "each_further_copy_eV": {"rev-vdW-DF2": 4.41, "r²SCAN+rVV10": 5.13, "optB88-vdW": 4.35, "RPBE": 5.89, "range": "1.54 eV, 31% of their mean size (0.78 eV without RPBE)", "signs": "agree"}, "in_rev-vdW-DF2": {"copies_by_their_bonds": {"C to 1 Hf (×5)": 1}, "bonds_to_the_slab_Å": {"C–Hf": "2.49 to 2.55"}, "mean_bader_charge_e": -0.52, "work_function_eV": 4.15, "largest_move_of_a_slab_atom_Å": 0.6, "structure_Å": "C 2.32 11.44 2.45; C 1.00 10.91 2.42; C 1.11 9.49 2.30; C 2.48 9.16 2.27; C 3.23 10.36 2.36"}}, {"copies": 2, "per_nm²": 1.9, "each_further_copy_eV": {"rev-vdW-DF2": 4.5, "r²SCAN+rVV10": 5.22, "optB88-vdW": 4.4, "RPBE": 6.12, "range": "1.72 eV, 34% of their mean size (0.82 eV without RPBE)", "signs": "agree"}, "mean_of_all_copies_eV": {"rev-vdW-DF2": 4.45, "r²SCAN+rVV10": 5.17, "optB88-vdW": 4.38, "RPBE": 6.01}, "in_rev-vdW-DF2": {"copies_by_their_bonds": {"C to 1 Hf (×5)": 2}, "bonds_to_the_slab_Å": {"C–Hf": "2.49 to 2.58"}, "to_the_nearest_other_copy_Å": "3.54", "mean_bader_charge_e": -0.54, "work_function_eV": 4.03, "largest_move_of_a_slab_atom_Å": 0.66, "structure_Å": "C -2.82 10.64 2.40; C -2.35 9.30 2.53; C -3.48 8.44 2.50; C -4.64 9.24 2.35; C -4.23 10.60 2.29; C 6.86 2.14 2.45; C 5.69 1.34 2.37; C 6.09 -0.02 2.22; C 7.52 -0.05 2.24; C 7.98 1.27 2.39"}}, {"copies": 3, "per_nm²": 2.8, "each_further_copy_eV": {"rev-vdW-DF2": 4.81, "r²SCAN+rVV10": 5.51, "optB88-vdW": 4.7, "RPBE": 6.73, "range": "2.03 eV, 37% of their mean size (0.81 eV without RPBE)", "signs": "agree"}, "mean_of_all_copies_eV": {"rev-vdW-DF2": 4.57, "r²SCAN+rVV10": 5.28, "optB88-vdW": 4.49, "RPBE": 6.25}, "in_rev-vdW-DF2": {"copies_by_their_bonds": {"C to 1 Hf (×5)": 3}, "bonds_to_the_slab_Å": {"C–Hf": "2.48 to 2.59"}, "to_the_nearest_other_copy_Å": "3.20 to 3.63", "mean_bader_charge_e": -0.56, "work_function_eV": 3.95, "largest_move_of_a_slab_atom_Å": 0.7, "structure_Å": "C -1.27 3.76 2.41; C -0.01 4.41 2.50; C -0.24 5.81 2.42; C -1.63 6.03 2.27; C -2.27 4.77 2.26; C 7.18 1.76 2.61; C 5.79 1.48 2.60; C 5.63 0.10 2.34; C 6.91 -0.47 2.20; C 7.88 0.55 2.36; C 5.41 4.65 2.15; C 4.00 4.46 2.21; C 3.41 5.72 2.50; C 4.46 6.68 2.60; C 5.68 6.01 2.41"}}, {"copies": 4, "per_nm²": 3.7, "each_further_copy_eV": {"rev-vdW-DF2": 5.19, "r²SCAN+rVV10": 5.89, "optB88-vdW": 5.07, "RPBE": 7.31, "range": "2.24 eV, 38% of their mean size (0.82 eV without RPBE)", "signs": "agree"}, "mean_of_all_copies_eV": {"rev-vdW-DF2": 4.73, "r²SCAN+rVV10": 5.44, "optB88-vdW": 4.63, "RPBE": 6.51}, "in_rev-vdW-DF2": {"copies_by_their_bonds": {"C to 1 Hf (×5)": 4}, "bonds_to_the_slab_Å": {"C–Hf": "2.46 to 2.62"}, "to_the_nearest_other_copy_Å": "3.15 to 3.18", "mean_bader_charge_e": -0.58, "work_function_eV": 3.92, "largest_move_of_a_slab_atom_Å": 0.71, "structure_Å": "C 3.30 4.62 2.22; C 4.64 4.17 2.13; C 5.50 5.27 2.38; C 4.68 6.41 2.61; C 3.32 6.01 2.52; C -2.19 5.89 2.18; C -0.81 6.17 2.34; C -0.15 4.95 2.65; C -1.13 3.92 2.67; C -2.39 4.51 2.37; C 0.99 1.65 2.15; C 2.28 1.16 2.43; C 2.19 -0.24 2.64; C 0.83 -0.61 2.51; C 0.08 0.56 2.20; C 6.72 1.84 2.72; C 5.78 0.80 2.54; C 6.48 -0.37 2.16; C 7.87 -0.05 2.11; C 8.00 1.31 2.46"}}], "denser_layers": "With 5 copies PET-MAD's relaxations left no such layer: a copy rose out of contact with the slab (18 starts); two copies came within bonding distance (14 starts). DFT didn't try that count. So the last row is where the search ended, and a real layer may saturate before or after it.", "whether_the_methods_agree_on_further_copies": {"margin_eV": 0.05, "on_each_member's_sign": {"agree": 4, "disagree": 0}, "on_each_pair's_order": {"agree": 6, "disagree": 0}}, "run_times": ["a search for a fragment's layers with the learned potential PET-MAD (108 atoms): 1,402 s on 16 vCPUs (AMD EPYC).", "anneals by molecular dynamics, and relaxations with a learned potential, and not DFT, 4 runs (58 to 88 atoms): 47 to 144 s each on one shared H100.", "relaxations with a learned potential, and not DFT, 4 runs (58 to 88 atoms): 1 to 2 s each on one shared H100.", "rev-vdW-DF2 relaxation of a slab in our DFT code, 17 runs (48 to 88 atoms): 59 to 287 s each on 16 vCPUs (AMD EPYC, Intel Xeon).", "rev-vdW-DF2 single point on a slab in our DFT code, with a search for lower electronic states, 6 runs (48 to 88 atoms): 25 to 610 s each on 16 vCPUs (AMD EPYC, Intel Xeon).", "r²SCAN+rVV10 single point on a slab in our DFT code, with a search for lower electronic states, 5 runs (48 to 88 atoms): 90 to 166 s each on 16 vCPUs (AMD EPYC).", "optB88-vdW single point on a slab in our DFT code, with a search for lower electronic states, 5 runs (48 to 88 atoms): 43 to 89 s each on 16 vCPUs (AMD EPYC, Intel Xeon).", "RPBE single point on a slab in our DFT code, with a search for lower electronic states, 5 runs (48 to 88 atoms): 24 to 72 s each on 16 vCPUs (AMD EPYC, Intel Xeon)."]}